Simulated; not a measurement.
{"formula": "Cu6Zn2Si", "space_group": "C2/m", "property": "electric field gradients and quadrupole couplings", "method": {"name": "r²SCAN", "program": "dft", "known_error": "In our tests on 74 crystals, 83 quadrupole couplings of various elements lay typically 10% from the measured ones, and within 25% four times in five, though small ones can be far off."}, "notes": ["The gradients are for atoms at rest. Vzz is the tensor's principal value of largest size. A coupling is the size of eQVzz/h, for the isotope's tabulated quadrupole moment Q (Stone, IAEA, INDC(NDS)-0833, 2021). A site's number counts its element's sites in the structure's order."], "caution": "Some of these results are doubtful; see the notes after them.", "structure": {"cell": {"a": 10.973, "b": 3.58, "c": 5.803, "beta": 108.99}, "sites": [["Cu", "4i", 0.2203, 0, 0.3296], ["Cu", "4i", 0.3394, 0, 0.9985], ["Cu", "4i", 0.4454, 0, 0.6669], ["Zn", "4i", 0.1182, 0, 0.6706], ["Si", "2a", 0, 0, 0]], "relaxed_in": "r²SCAN", "starting_structure": "a calculated one from the Alexandria database"}, "values": {"sites": {"Cu1": {"Vzz_1e21_V_per_m2": 1.03, "asymmetry": 0.63, "Vzz_axis": "at 47° to its shortest bond (to Zn)", "isotope": "63Cu", "quadrupole_coupling_size_MHz": 5.49, "highest_NQR_line_MHz": 2.92}, "Cu2": {"Vzz_1e21_V_per_m2": -1.35, "asymmetry": 0.61, "Vzz_axis": "at 89° to its shortest bond (to Si)", "isotope": "63Cu", "quadrupole_coupling_size_MHz": 7.16, "highest_NQR_line_MHz": 3.79}, "Cu3": {"Vzz_1e21_V_per_m2": -2.04, "asymmetry": 0.86, "Vzz_axis": "at 33° to its shortest bond (to Cu)", "isotope": "63Cu", "quadrupole_coupling_size_MHz": 10.9, "highest_NQR_line_MHz": 6.07}, "Zn": {"Vzz_1e21_V_per_m2": -1.11, "asymmetry": 0.68, "isotope": "67Zn", "quadrupole_coupling_size_MHz": 3.27, "highest_NQR_line_MHz": 0.91}, "Si": {"Vzz_1e21_V_per_m2": 0.53, "asymmetry": 0.19}}}, "ground_state": {"method": "r²SCAN", "program": "dft", "energy_above_hull_meV_per_atom": 31, "magnetic_order": "none"}, "notes_on_the_results": {"notes": ["At Cu1, a coarser mesh of k-points changes the gradient by 5%.", "By Löwdin's projections, Cu1's d orbitals hold 9.79 electrons, and dxy + dx²−y² − (dxz + dyz)/2 − dz² is +0.02, with z along the axis of Vzz; Cu2's d orbitals hold 9.77 electrons, and dxy + dx²−y² − (dxz + dyz)/2 − dz² is −0.03, with z along the axis of Vzz; Cu3's d orbitals hold 9.78 electrons, and dxy + dx²−y² − (dxz + dyz)/2 − dz² is −0.02, with z along the axis of Vzz. These counts move charge from anions to cations, so they compare only between sites with like neighbours, and to about 0.03 electron. A positive imbalance makes Vzz more positive, but uneven p orbitals, which aren't counted, often outweigh it.", "At Zn and Si, a coarser mesh of k-points may change the gradient by up to a quarter, or by 0.04 × 10²¹ V/m² where it is small.", "Where the asymmetry is near 1, Vzz's sign and axis say little."]}, "run_times": {"this_property": ["r²SCAN single point with electric field gradients, 2 runs (9 atoms): 26 s (1,760 k-points) and 56 s (4,200 k-points) on 16 vCPUs (AMD EPYC).", "r²SCAN single point (9 atoms, 972 k-points): 24 s on 16 vCPUs (AMD EPYC).", "Together these used 28 vCPU-minutes."]}}